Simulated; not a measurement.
{"formula": "Ti4AlSb", "space_group": "C2/m", "property": "Mössbauer parameters", "of": {"nucleus": "121Sb"}, "method": {"name": "r²SCAN", "program": "dft", "known_error": "In our tests its isomer shifts missed 16 measured ones by 0.5 mm/s on average, and its quadrupole couplings missed 83 measured ones of various elements, three of them Sb's, by 10% in the median."}, "notes": ["The parameters are for atoms at rest. Velocities are for the γ ray of 37.13 keV. The coupling is eQVzz, for the ground level's tabulated quadrupole moment Q of −543 mb (Stone, IAEA, INDC(NDS)-0833, 2021).", "The hyperfine field rests on the calculated magnetic order, leaves out its orbital and dipolar parts, and isn't given as a value. At Sb in Pd₂MnSb it was 15% too large (Phys. Rev. C 13, OSTI 7362589).", "The isomer shift is against InSb, from the density at the nucleus by a straight line that is fitted to the measured shifts of 16 sites. In our tests that line put InSb itself at +0.47 mm/s, and not at zero. How well it ranks similar crystals hasn't been tested.", "Spin–orbit coupling is left out, which can move the gradients at and beside Sb. In our tests it moved some heavy elements' by next to nothing, and Bi's in Bi₂Se₃ by over half.", "The gradients are those of the magnetic state, whose order, uneven filling of the orbitals or slight distortion can give a site a gradient or an asymmetry that the structure's symmetry forbids."], "caution": "The crystal's structure or ground state is in some doubt; see the notes after the results.", "values": {"sites": {"Sb": {"isomer_shift_mm_per_s": 2.14, "quadrupole_coupling_mm_per_s": -4.79, "Vzz_1e21_V_per_m2": 10.9, "asymmetry": 0.57, "Vzz_axis": "along c (towards a neighbouring Al)", "contact_hyperfine_field_T": null}}}, "structure": {"cell": {"a": 9.512, "b": 3.709, "c": 6.228, "beta": 108.77}, "sites": [["Ti", "4i", 0.3315, 0, 0.6752], ["Ti", "4i", 0.3334, 0, 0.1561], ["Al", "2a", 0, 0, 0], ["Sb", "2c", 0, 0, 0.5]], "relaxed_in": "r²SCAN", "starting_structure": "a calculated one from the Alexandria database"}, "ground_state": {"method": "r²SCAN", "program": "dft", "energy_above_hull_meV_per_atom": 95, "magnetic_order": "ferromagnetic", "kind_of_order_is_decided_in_this_method": false}, "notes_on_the_results": {"notes": ["At Sb the calculation gives a contact hyperfine field of −3.2 T, counted as positive along the crystal's net spin moment.", "By Löwdin's projections, Sb's valence shell holds 1.50 s and 3.74 p electrons, of which the p orbital along the axis of Vzz holds 1.16 electrons, and the two across it 1.29 each on average. These counts move charge from anions to cations, so they compare only between sites with like neighbours, and to about 0.03 electron. In our tests an imbalance of under 0.2 electron followed the gradient poorly. In a few test crystals an s electron was worth about −19 mm/s of shift, and a p electron +1.", "The remaining notes are on the crystal's structure and ground state.", "The magnetic order is undecided, since the lowest states are too close to rank with confidence. DFT often gives a metal weak moments that the real one lacks, so this one's may not be real."]}, "run_times": {"this_property": ["r²SCAN single point with electric field gradients, 2 runs (6 atoms, spin-polarised): 81 s (4,032 k-points) and 81 s (1,944 k-points) on 16 vCPUs.", "r²SCAN single point (6 atoms, 972 k-points, spin-polarised): 25 s on 16 vCPUs (AMD EPYC).", "Together these used 50 vCPU-minutes."]}}